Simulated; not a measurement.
{"formula": "Tm(NO3)3", "space_group": "P2_1/c", "property": "one free layer's structure and bands, and the energy to peel it off the crystal", "method": {"name": "r²SCAN+rVV10, with HSE06 for the gap that is marked so", "program": "our DFT code", "known_error": "In our tests its exfoliation energies lay within the wide scatter of measurements for three crystals and 35% under the one measurement for a fourth, the gaps of 11 monolayers were on average a fifth narrower than tunnelling spectra give on a substrate (which itself narrows them), and the ionisation energies of three dichalcogenides were within 0.15 eV of the usual values on a substrate, so that with the narrow gaps their affinities came out 0.4 to 0.6 eV too large, while wide-gap BN's ionisation energy was 1.5 eV too small. Those tests were all without HSE06."}, "notes": ["The band edges leave out the 4f levels of Tm, which may really lie in the gap and set the ionisation energy or the affinity.", "The layer's values leave out spin–orbit coupling.", "The shortest contact between the crystal's layers is O–O.", "The layer was relaxed with about 14 Å of vacuum between its images, keeping its symmetry, and wasn't tested for distortions or unstable vibrations. Its cell is converged to about 0.3% by its stress, with any steps made between relaxations in fixed cells.", "The space group and the ground state are the bulk crystal's, as are the sizes of the errors in the later notes, though their warnings about the method hold for the layer too.", "The remaining notes are on the crystal's structure and ground state.", "Tm is calculated as trivalent, with its 4f electrons held in the core, so their moment and levels are left out. Its PAW file is pslibrary's, regenerated with an added f projector that was set by agreement with VASP.", "Tm's empty 4f level may really lie below the conduction band, and narrow the gap.", "The gap in r²SCAN+rVV10 is usually too narrow, unless a real 4f level lies inside it."], "caution": "Some of these results are doubtful; see the notes after them.", "values": {"exfoliation_energy_meV_per_Å2": 15.9, "exfoliation_energy_meV_per_atom": 17, "layer_band_gap_eV": 3.91, "layer_gap_is_direct": true, "layer_valence_top_at": "Γ", "layer_conduction_bottom_at": "Γ", "layer_band_gap_hse06_eV": 5.36, "layer_ionisation_energy_eV": 8.63, "layer_electron_affinity_eV": 4.73, "layer_magnetic_order_without_4f_moments": "none", "layer_thickness_between_outermost_nuclei_Å": 9.58, "layer_strain_when_freed_percent": {"least": 0.0, "greatest": 0.3}, "layer_spacing_in_the_crystal_Å": 10.81, "shortest_contact_between_layers_Å": 2.87}, "structure": {"free_layer": {"layer_group_in_its_standard_setting": "p2_1/b11", "cell": {"a": 6.006, "b": 9.444, "gamma": 90.0}, "columns": ["element", "x", "y", "height_Å"], "atoms": [["Tm", 0.1852, 0.8044, -2.551], ["Tm", 0.3148, 0.3044, -2.551], ["Tm", 0.6852, 0.6956, 2.551], ["Tm", 0.8148, 0.1956, 2.551], ["N", 0.2045, 0.0558, -4.129], ["N", 0.2955, 0.5558, -4.129], ["N", 0.7361, 0.8263, -3.084], ["N", 0.7639, 0.3263, -3.084], ["N", 0.1052, 0.3271, -0.096], ["N", 0.3948, 0.827, -0.096], ["N", 0.6052, 0.1729, 0.096], ["N", 0.8948, 0.6729, 0.096], ["N", 0.2361, 0.6737, 3.084], ["N", 0.2639, 0.1737, 3.084], ["N", 0.7045, 0.4442, 4.129], ["N", 0.7955, 0.9442, 4.129], ["O", 0.2397, 0.1618, -4.788], ["O", 0.2603, 0.6618, -4.788], ["O", 0.1446, 0.9391, -4.577], ["O", 0.3554, 0.4391, -4.577], ["O", 0.6512, 0.2281, -3.581], ["O", 0.8488, 0.7281, -3.581], ["O", 0.5358, 0.8395, -3.362], ["O", 0.9642, 0.3395, -3.362], ["O", 0.2323, 0.0624, -2.843], ["O", 0.2677, 0.5624, -2.843], ["O", 0.6681, 0.4126, -2.321], ["O", 0.8319, 0.9126, -2.321], ["O", 0.5274, 0.1659, -1.047], ["O", 0.9726, 0.6659, -1.047], ["O", 0.0612, 0.2257, -0.872], ["O", 0.4388, 0.7257, -0.872], ["O", 0.2334, 0.4214, -0.527], ["O", 0.2666, 0.9214, -0.527], ["O", 0.7334, 0.0786, 0.527], ["O", 0.7666, 0.5786, 0.527], ["O", 0.5612, 0.2743, 0.872], ["O", 0.9388, 0.7743, 0.872], ["O", 0.0274, 0.3341, 1.047], ["O", 0.4726, 0.8341, 1.047], ["O", 0.1681, 0.0874, 2.321], ["O", 0.3319, 0.5874, 2.321], ["O", 0.7323, 0.4376, 2.843], ["O", 0.7677, 0.9376, 2.843], ["O", 0.0358, 0.6605, 3.362], ["O", 0.4642, 0.1605, 3.362], ["O", 0.1512, 0.2719, 3.581], ["O", 0.3488, 0.7719, 3.581], ["O", 0.6446, 0.5609, 4.577], ["O", 0.8554, 0.0609, 4.577], ["O", 0.7397, 0.3382, 4.788], ["O", 0.7603, 0.8382, 4.788]], "relaxed_in": "r²SCAN+rVV10"}, "bulk_crystal": {"cell": {"a": 10.823, "b": 6.004, "c": 9.417, "beta": 92.86}, "sites": [["Tm", "4e", 0.2362, 0.1784, 0.211], ["N", "4e", 0.0093, 0.1121, 0.6731], ["N", "4e", 0.2875, 0.73, 0.1965], ["N", "4e", 0.3842, 0.2158, 0.9705], ["O", "4e", 0.0496, 0.2591, 0.0813], ["O", "4e", 0.0804, 0.0687, 0.7796], ["O", "4e", 0.096, 0.5331, 0.8413], ["O", "4e", 0.22, 0.6768, 0.6014], ["O", "4e", 0.2649, 0.2339, 0.9547], ["O", "4e", 0.3132, 0.5291, 0.1893], ["O", "4e", 0.33, 0.6538, 0.7975], ["O", "4e", 0.4252, 0.1526, 0.0892], ["O", "4e", 0.4463, 0.2375, 0.3703]], "relaxed_in": "r²SCAN+rVV10", "starting_structure": "a calculated one from the Materials Project"}}, "ground_state": {"method": "r²SCAN+rVV10", "program": "our DFT code", "energy_above_hull_meV_per_atom": 0, "magnetic_order_without_4f_moments": "none"}, "notes_on_the_results": {"notes": ["Where the edges lie is less sure than the gap, since other valleys may come close.", "In HSE06, by our DFT code, at the same positions and without spin–orbit coupling, the layer's gap is 5.36 eV, direct or nearly so. The nitrate ion also absorbs light near 4.1 eV, by an excitation within the ion, which a band gap leaves out (in water at 303 nm: Holliman et al., 2017, Sci. Rep. 7, 11105). The crystal's gap in HSE06 is 5.35 eV."]}, "run_times": {"this_property": ["Our DFT code, r²SCAN+rVV10 single point, 14 runs (52 atoms): from 10 s (36 k-points) to 46 s (12 k-points, cell with vacuum) on 16 vCPUs, summing to 6.0 min.", "Our DFT code, r²SCAN+rVV10 relaxation in a fixed cell, 4 runs (52 atoms, 12 k-points, cell with vacuum): from 35 s (8 steps) to 62 s (7 steps) on 16 vCPUs (Intel Xeon), summing to 3.1 min.", "Our DFT code, r²SCAN+rVV10 single point with band energies, 2 runs (52 atoms, 12 k-points, cell with vacuum): 48 s (bands at 34 k-points) and 63 s (bands at 12 k-points) on 16 vCPUs (Intel Xeon).", "Our DFT code, HSE06 single point with band energies (52 atoms, 6 k-points, bands at 1 k-point, cell with vacuum): 18 min on 32 vCPUs (Intel Xeon).", "Our DFT code, HSE06 single point (52 atoms, 12 k-points): 3.4 min on 16 vCPUs (AMD EPYC).", "Together these used 14 vCPU-hours."]}}